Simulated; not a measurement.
{"series": "elimination from an adsorbed fragment, as the site changes (reaction: Ga(CH₃)₂* + H* → GaCH₃* + CH₄(g); crystal: Si; face: (001)-2×1; cover of the other sites: H; site's atoms: Ge and Ge)", "what_changes": "the site", "about": "These values are gathered from the members' own records, and the series may have further members that aren't given here. A pair of members is compared in the methods that have both. The methods disagree on it if two put it in opposite orders, each by more than any stated margin, and it's otherwise too close to tell if one is within that margin. Signs are counted likewise. A percentage is null where the mean size is within the margin. Agreement between methods doesn't show that they're right.", "quantities": [{"quantity": "the barrier from the lowest earlier minimum on the surface to the saddle, in eV", "methods_and_checks": ["Plane-wave PAW DFT on slabs in VASP 6.6.1, with no zero-point terms. A learned potential proposed the structures, r²SCAN+rVV10 converged them, and any other method is a single point on those. This sort of step hasn't been checked against measurements. Where 17 of our saddles' energies from the gas were set against experiments, mostly for small molecules on silicon and metals, r²SCAN+rVV10 was off by 0.38 eV on average (70% of their mean size), and too low in 16. On the same structures the error was 0.30 eV (55%) in rev-vdW-DF2, 0.28 eV (51%) in RPBE. These checks, and any counts of repeated searches, are from calculations in our DFT code, another code. On our DFT code's structures for 81 cases, VASP's barriers and energies differed from that code's by a mean 0.016 eV in r²SCAN+rVV10 (1.4% of their mean size), by 0.009 eV or less in HSE06-D3(BJ) and RPBE (under 1%), and by 0.031 eV in rev-vdW-DF2 (3%). In the 38 quickest of 64 cases that were repeated whole, r²SCAN+rVV10's values differed by a median 0.013 eV (1%). But three of those searches ended with another path or site, and had values up to fourfold, or 1.5 eV, apart. RPBE has no dispersion term, so can put a state that dispersion binds, as it does a large adsorbed molecule, far too high. The methods' agreement is therefore also counted without it. A value “on a cluster” is a hybrid's on the slab, corrected to the named method on a cluster that is cut from it, and so isn't independent of that hybrid's."], "members": [{"member": "at neighbouring atoms of two dimers in one row (Ge–Ga(CH₃)₂ and Ge–H)", "r²SCAN+rVV10": 1.58, "HSE06-D3(BJ)": 1.69, "rev-vdW-DF2": 1.51, "RPBE": 1.72, "ωB97M-V on a cluster": 1.98}, {"member": "at the two atoms of one dimer (Ge–Ga(CH₃)₂ and Ge–H)", "r²SCAN+rVV10": 1.68, "CCSD(T) on a cluster": 2.01, "HSE06-D3(BJ)": 1.82, "rev-vdW-DF2": 1.63, "RPBE": 1.8, "ωB97M-V on a cluster": 2.11}], "agreement": {"margin": 0.03, "all methods but RPBE and ωB97M-V on a cluster and CCSD(T) on a cluster": {"on_each_member's_sign": {"agree": 2, "disagree": 0}, "on_each_pair's_order": {"agree": 1, "disagree": 0}}, "all methods": {"on_each_member's_sign": {"agree": 2, "disagree": 0}, "on_each_pair's_order": {"agree": 1, "disagree": 0}}, "HSE06-D3(BJ) against r²SCAN+rVV10": {"on_each_member's_sign": {"agree": 2, "disagree": 0}, "on_each_pair's_order": {"agree": 1, "disagree": 0}, "mean_difference": 0.125, "mean_absolute_difference_as_percent_of_the_mean_size": 7.7, "mean_absolute_difference_in_changes_between_members_as_percent_of_their_mean_size": 30.0}, "rev-vdW-DF2 against r²SCAN+rVV10": {"on_each_member's_sign": {"agree": 2, "disagree": 0}, "on_each_pair's_order": {"agree": 1, "disagree": 0}, "mean_difference": -0.06, "mean_absolute_difference_as_percent_of_the_mean_size": 3.7, "mean_absolute_difference_in_changes_between_members_as_percent_of_their_mean_size": 20.0}, "RPBE against r²SCAN+rVV10": {"on_each_member's_sign": {"agree": 2, "disagree": 0}, "on_each_pair's_order": {"agree": 1, "disagree": 0}, "mean_difference": 0.13, "mean_absolute_difference_as_percent_of_the_mean_size": 8.0, "mean_absolute_difference_in_changes_between_members_as_percent_of_their_mean_size": 20.0}, "ωB97M-V on a cluster against r²SCAN+rVV10": {"on_each_member's_sign": {"agree": 2, "disagree": 0}, "on_each_pair's_order": {"agree": 1, "disagree": 0}, "mean_difference": 0.415, "mean_absolute_difference_as_percent_of_the_mean_size": 25.5, "mean_absolute_difference_in_changes_between_members_as_percent_of_their_mean_size": 30.0}}}, {"quantity": "the largest rise on the whole way from the reactants to the products, any desorption included, in eV", "methods_and_checks": ["Plane-wave PAW DFT on slabs in VASP 6.6.1, with no zero-point terms. A learned potential proposed the structures, r²SCAN+rVV10 converged them, and any other method is a single point on those. This sort of step hasn't been checked against measurements. Where 17 of our saddles' energies from the gas were set against experiments, mostly for small molecules on silicon and metals, r²SCAN+rVV10 was off by 0.38 eV on average (70% of their mean size), and too low in 16. On the same structures the error was 0.30 eV (55%) in rev-vdW-DF2, 0.28 eV (51%) in RPBE. These checks, and any counts of repeated searches, are from calculations in our DFT code, another code. On our DFT code's structures for 81 cases, VASP's barriers and energies differed from that code's by a mean 0.016 eV in r²SCAN+rVV10 (1.4% of their mean size), by 0.009 eV or less in HSE06-D3(BJ) and RPBE (under 1%), and by 0.031 eV in rev-vdW-DF2 (3%). In the 38 quickest of 64 cases that were repeated whole, r²SCAN+rVV10's values differed by a median 0.013 eV (1%). But three of those searches ended with another path or site, and had values up to fourfold, or 1.5 eV, apart. RPBE has no dispersion term, so can put a state that dispersion binds, as it does a large adsorbed molecule, far too high. The methods' agreement is therefore also counted without it. A value “on a cluster” is a hybrid's on the slab, corrected to the named method on a cluster that is cut from it, and so isn't independent of that hybrid's."], "members": [{"member": "at neighbouring atoms of two dimers in one row (Ge–Ga(CH₃)₂ and Ge–H)", "r²SCAN+rVV10": 1.58, "HSE06-D3(BJ)": 1.69, "rev-vdW-DF2": 1.51, "RPBE": 1.72, "ωB97M-V on a cluster": 1.98}, {"member": "at the two atoms of one dimer (Ge–Ga(CH₃)₂ and Ge–H)", "r²SCAN+rVV10": 1.68, "CCSD(T) on a cluster": 2.01, "HSE06-D3(BJ)": 1.82, "rev-vdW-DF2": 1.63, "RPBE": 1.8, "ωB97M-V on a cluster": 2.11}], "agreement": {"margin": 0.03, "all methods but RPBE and ωB97M-V on a cluster and CCSD(T) on a cluster": {"on_each_member's_sign": {"agree": 2, "disagree": 0}, "on_each_pair's_order": {"agree": 1, "disagree": 0}}, "all methods": {"on_each_member's_sign": {"agree": 2, "disagree": 0}, "on_each_pair's_order": {"agree": 1, "disagree": 0}}, "HSE06-D3(BJ) against r²SCAN+rVV10": {"on_each_member's_sign": {"agree": 2, "disagree": 0}, "on_each_pair's_order": {"agree": 1, "disagree": 0}, "mean_difference": 0.125, "mean_absolute_difference_as_percent_of_the_mean_size": 7.7, "mean_absolute_difference_in_changes_between_members_as_percent_of_their_mean_size": 30.0}, "rev-vdW-DF2 against r²SCAN+rVV10": {"on_each_member's_sign": {"agree": 2, "disagree": 0}, "on_each_pair's_order": {"agree": 1, "disagree": 0}, "mean_difference": -0.06, "mean_absolute_difference_as_percent_of_the_mean_size": 3.7, "mean_absolute_difference_in_changes_between_members_as_percent_of_their_mean_size": 20.0}, "RPBE against r²SCAN+rVV10": {"on_each_member's_sign": {"agree": 2, "disagree": 0}, "on_each_pair's_order": {"agree": 1, "disagree": 0}, "mean_difference": 0.13, "mean_absolute_difference_as_percent_of_the_mean_size": 8.0, "mean_absolute_difference_in_changes_between_members_as_percent_of_their_mean_size": 20.0}, "ωB97M-V on a cluster against r²SCAN+rVV10": {"on_each_member's_sign": {"agree": 2, "disagree": 0}, "on_each_pair's_order": {"agree": 1, "disagree": 0}, "mean_difference": 0.415, "mean_absolute_difference_as_percent_of_the_mean_size": 25.5, "mean_absolute_difference_in_changes_between_members_as_percent_of_their_mean_size": 30.0}}}, {"quantity": "the reaction energy, in eV", "methods_and_checks": ["Plane-wave PAW DFT on slabs in VASP 6.6.1, with no zero-point terms. A learned potential proposed the structures, r²SCAN+rVV10 converged them, and any other method is a single point on those. This sort of step hasn't been checked against measurements. Where 17 of our saddles' energies from the gas were set against experiments, mostly for small molecules on silicon and metals, r²SCAN+rVV10 was off by 0.38 eV on average (70% of their mean size), and too low in 16. On the same structures the error was 0.30 eV (55%) in rev-vdW-DF2, 0.28 eV (51%) in RPBE. These checks, and any counts of repeated searches, are from calculations in our DFT code, another code. On our DFT code's structures for 81 cases, VASP's barriers and energies differed from that code's by a mean 0.016 eV in r²SCAN+rVV10 (1.4% of their mean size), by 0.009 eV or less in HSE06-D3(BJ) and RPBE (under 1%), and by 0.031 eV in rev-vdW-DF2 (3%). In the 38 quickest of 64 cases that were repeated whole, r²SCAN+rVV10's values differed by a median 0.013 eV (1%). But three of those searches ended with another path or site, and had values up to fourfold, or 1.5 eV, apart. RPBE has no dispersion term, so can put a state that dispersion binds, as it does a large adsorbed molecule, far too high. The methods' agreement is therefore also counted without it. A value “on a cluster” is a hybrid's on the slab, corrected to the named method on a cluster that is cut from it, and so isn't independent of that hybrid's."], "members": [{"member": "at neighbouring atoms of two dimers in one row (Ge–Ga(CH₃)₂ and Ge–H)", "r²SCAN+rVV10": 0.13, "HSE06-D3(BJ)": 0.19, "rev-vdW-DF2": 0.02, "RPBE": -0.18, "ωB97M-V on a cluster": 0.33}, {"member": "at the two atoms of one dimer (Ge–Ga(CH₃)₂ and Ge–H)", "r²SCAN+rVV10": 0.61, "CCSD(T) on a cluster": 0.74, "HSE06-D3(BJ)": 0.72, "rev-vdW-DF2": 0.51, "RPBE": 0.25, "ωB97M-V on a cluster": 0.86}], "agreement": {"margin": 0.03, "all methods but RPBE and ωB97M-V on a cluster and CCSD(T) on a cluster": {"on_each_member's_sign": {"agree": 1, "disagree": 0, "too_close_to_tell": 1}, "on_each_pair's_order": {"agree": 1, "disagree": 0}}, "all methods": {"on_each_member's_sign": {"agree": 1, "disagree": 1}, "on_each_pair's_order": {"agree": 1, "disagree": 0}}, "HSE06-D3(BJ) against r²SCAN+rVV10": {"on_each_member's_sign": {"agree": 2, "disagree": 0}, "on_each_pair's_order": {"agree": 1, "disagree": 0}, "mean_difference": 0.085, "mean_absolute_difference_as_percent_of_the_mean_size": 23.0, "mean_absolute_difference_in_changes_between_members_as_percent_of_their_mean_size": 10.4}, "rev-vdW-DF2 against r²SCAN+rVV10": {"on_each_member's_sign": {"agree": 1, "disagree": 0, "too_close_to_tell": 1}, "on_each_pair's_order": {"agree": 1, "disagree": 0}, "mean_difference": -0.105, "mean_absolute_difference_as_percent_of_the_mean_size": 28.4, "mean_absolute_difference_in_changes_between_members_as_percent_of_their_mean_size": 2.1}, "RPBE against r²SCAN+rVV10": {"on_each_member's_sign": {"agree": 1, "disagree": 1}, "on_each_pair's_order": {"agree": 1, "disagree": 0}, "mean_difference": -0.335, "mean_absolute_difference_as_percent_of_the_mean_size": 90.5, "mean_absolute_difference_in_changes_between_members_as_percent_of_their_mean_size": 10.4}, "ωB97M-V on a cluster against r²SCAN+rVV10": {"on_each_member's_sign": {"agree": 2, "disagree": 0}, "on_each_pair's_order": {"agree": 1, "disagree": 0}, "mean_difference": 0.225, "mean_absolute_difference_as_percent_of_the_mean_size": 60.8, "mean_absolute_difference_in_changes_between_members_as_percent_of_their_mean_size": 10.4}}}]}